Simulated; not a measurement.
{"formula": "MgV6O5F19", "space_group": "P1", "property": "electric field gradients and quadrupole couplings", "method": {"name": "r²SCAN+U+rVV10 (U = 1 eV on V)", "program": "dft", "known_error": "In our tests on 74 crystals, none a known magnet or with a U, 83 quadrupole couplings lay typically 10% from the measured ones, but small ones can be far off, and in four salts with nearly degenerate d orbitals Fe's Mössbauer splittings were mostly 1.6 to 3 times too large."}, "notes": ["The gradients are for atoms at rest. Vzz is the tensor's principal value of largest size. A coupling is the size of eQVzz/h, for the isotope's tabulated quadrupole moment Q (Stone, IAEA, INDC(NDS)-0833, 2021). A site's number counts its element's sites in the structure's order.", "The gradients are those of the magnetic state, whose order, uneven filling of the orbitals or slight distortion can give a site a gradient or an asymmetry that the structure's symmetry forbids. Where it makes a site's atoms differ, the largest is given. An NQR line leaves out the hyperfine field of that order, which would split it.", "The remaining notes are on the crystal's structure and ground state.", "In our tests on five chlorides and bromides, the gap in r²SCAN with a U was up to 1.5 eV too narrow. We have tested no fluoride, whose gap may be several eV too narrow.", "r²SCAN+U+rVV10 can choose the wrong magnetic order, or give one to a crystal that really has none.", "A U can give moments to a compound with one d electron that really has none, as it does the metal SrVO₃, and VO₂, whose ions really pair."], "caution": "Some of these results are doubtful; see the notes after them.", "structure": {"cell": {"a": 5.165, "b": 5.258, "c": 14.379, "alpha": 79.8, "beta": 89.64, "gamma": 88.92}, "sites": [["Mg", "1a", 0.001, 0.013, -0.004], ["V", "1a", 0.2536, 0.3902, 0.8291], ["V", "1a", 0.261, 0.9293, 0.5166], ["V", "1a", 0.2776, 0.6209, 0.2001], ["V", "1a", 0.6918, 0.8704, 0.8254], ["V", "1a", 0.728, 0.4254, 0.5172], ["V", "1a", 0.7475, 0.1524, 0.2039], ["O", "1a", 0.4389, 0.6929, 0.4946], ["O", "1a", 0.4557, 0.0879, 0.8103], ["O", "1a", 0.4614, 0.3719, 0.177], ["O", "1a", 0.5455, 0.5877, 0.8211], ["O", "1a", 0.5565, 0.1901, 0.497], ["F", "1a", 0.0373, 0.2756, 0.547], ["F", "1a", 0.0564, 0.9441, 0.2109], ["F", "1a", 0.0551, 0.6656, 0.8632], ["F", "1a", 0.1439, 0.445, 0.7159], ["F", "1a", 0.1723, 0.087, 0.4047], ["F", "1a", 0.1714, 0.7336, 0.0697], ["F", "1a", 0.2899, 0.2558, 0.9574], ["F", "1a", 0.3168, 0.6057, 0.3223], ["F", "1a", 0.3361, 0.932, 0.6345], ["F", "1a", 0.5601, 0.8683, 0.1742], ["F", "1a", 0.6563, 0.4422, 0.6347], ["F", "1a", 0.6875, 0.0635, 0.3218], ["F", "1a", 0.7019, 0.8286, 0.9569], ["F", "1a", 0.8299, 0.221, 0.0738], ["F", "1a", 0.8276, 0.5696, 0.4054], ["F", "1a", 0.848, 0.9345, 0.7177], ["F", "1a", 0.944, 0.1606, 0.8597], ["F", "1a", 0.9513, 0.4373, 0.2204], ["F", "1a", 0.9566, 0.7817, 0.543]], "relaxed_in": "r²SCAN+U+rVV10 (U = 1 eV on V)", "starting_structure": "a calculated one from the Materials Project"}, "values": {"sites": {"Mg": {"Vzz_1e21_V_per_m2": -1.15, "asymmetry": 0.66, "isotope": "25Mg", "quadrupole_coupling_size_MHz": 5.56, "highest_NQR_line_MHz": 1.56}, "V1": {"Vzz_1e21_V_per_m2": 4.22, "asymmetry": 0.1, "Vzz_axis": "towards a neighbouring F", "isotope": "51V", "quadrupole_coupling_size_MHz": 5.3, "highest_NQR_line_MHz": 1.14}, "V2": {"Vzz_1e21_V_per_m2": -7.4, "asymmetry": 0.93, "Vzz_axis": "towards a neighbouring F", "isotope": "51V", "quadrupole_coupling_size_MHz": 9.31, "highest_NQR_line_MHz": 1.81}, "V3": {"Vzz_1e21_V_per_m2": -7.8, "asymmetry": 0.48, "Vzz_axis": "at 84° to its shortest bond (to O)", "isotope": "51V", "quadrupole_coupling_size_MHz": 9.8, "highest_NQR_line_MHz": 2.05}, "V4": {"Vzz_1e21_V_per_m2": 5.11, "asymmetry": 0.16, "Vzz_axis": "at 64° to its shortest bond (to O)", "isotope": "51V", "quadrupole_coupling_size_MHz": 6.42, "highest_NQR_line_MHz": 1.37}, "V5": {"Vzz_1e21_V_per_m2": -7.5, "asymmetry": 0.77, "Vzz_axis": "towards a neighbouring F", "isotope": "51V", "quadrupole_coupling_size_MHz": 9.44, "highest_NQR_line_MHz": 1.89}, "V6": {"Vzz_1e21_V_per_m2": -5.41, "asymmetry": 0.98, "isotope": "51V", "quadrupole_coupling_size_MHz": 6.81, "highest_NQR_line_MHz": 1.31}, "O1": {"Vzz_1e21_V_per_m2": -4.07, "asymmetry": 0.17, "isotope": "17O", "quadrupole_coupling_size_MHz": 2.52, "highest_NQR_line_MHz": 0.751}, "O2": {"Vzz_1e21_V_per_m2": 2.92, "asymmetry": 0.51, "isotope": "17O", "quadrupole_coupling_size_MHz": 1.81, "highest_NQR_line_MHz": 0.518}, "O3": {"Vzz_1e21_V_per_m2": -2.49, "asymmetry": 0.99, "isotope": "17O", "quadrupole_coupling_size_MHz": 1.54, "highest_NQR_line_MHz": 0.409}, "O4": {"Vzz_1e21_V_per_m2": 3.87, "asymmetry": 0.98, "isotope": "17O", "quadrupole_coupling_size_MHz": 2.4, "highest_NQR_line_MHz": 0.636}, "O5": {"Vzz_1e21_V_per_m2": -4.26, "asymmetry": 0.16, "isotope": "17O", "quadrupole_coupling_size_MHz": 2.63, "highest_NQR_line_MHz": 0.786}, "F1": {"Vzz_1e21_V_per_m2": 10.2, "asymmetry": 0.21}, "F2": {"Vzz_1e21_V_per_m2": 11.2, "asymmetry": 0.02}, "F3": {"Vzz_1e21_V_per_m2": 10.7, "asymmetry": 0.48}, "F4": {"Vzz_1e21_V_per_m2": 5.17, "asymmetry": 0.26}, "F5": {"Vzz_1e21_V_per_m2": 8.33, "asymmetry": 0.59}, "F6": {"Vzz_1e21_V_per_m2": 8.26, "asymmetry": 0.32}, "F7": {"Vzz_1e21_V_per_m2": 6.3, "asymmetry": 0.49}, "F8": {"Vzz_1e21_V_per_m2": 8.15, "asymmetry": 0.61}, "F9": {"Vzz_1e21_V_per_m2": 8.25, "asymmetry": 0.37}, "F10": {"Vzz_1e21_V_per_m2": 12.5, "asymmetry": 0.25}, "F11": {"Vzz_1e21_V_per_m2": 8.02, "asymmetry": 0.35}, "F12": {"Vzz_1e21_V_per_m2": 4.59, "asymmetry": 0.17}, "F13": {"Vzz_1e21_V_per_m2": 8.65, "asymmetry": 0.47}, "F14": {"Vzz_1e21_V_per_m2": 7.23, "asymmetry": 0.29}, "F15": {"Vzz_1e21_V_per_m2": 8.05, "asymmetry": 0.59}, "F16": {"Vzz_1e21_V_per_m2": 8.8, "asymmetry": 0.19}, "F17": {"Vzz_1e21_V_per_m2": 8.81, "asymmetry": 0.42}, "F18": {"Vzz_1e21_V_per_m2": 12.2, "asymmetry": 0.21}, "F19": {"Vzz_1e21_V_per_m2": 10.2, "asymmetry": 0.1}}}, "ground_state": {"method": "r²SCAN+U+rVV10", "program": "dft", "energy_above_hull_meV_per_atom": 49, "magnetic_order": "antiferromagnetic"}, "notes_on_the_results": {"notes": ["By Löwdin's projections, V2's d orbitals hold 3.02 electrons, and dxy + dx²−y² − (dxz + dyz)/2 − dz² is +0.05, with z along the axis of Vzz; V3's d orbitals hold 3.03 electrons, and dxy + dx²−y² − (dxz + dyz)/2 − dz² is −0.27, with z along the axis of Vzz; V5's d orbitals hold 3.03 electrons, and dxy + dx²−y² − (dxz + dyz)/2 − dz² is +0.06, with z along the axis of Vzz. These counts move charge from anions to cations, so they compare only between sites with like neighbours, and to about 0.03 electron. A positive imbalance makes Vzz more positive, but uneven p orbitals, which aren't counted, often outweigh it.", "Where the asymmetry is near 1, Vzz's sign and axis say little.", "The remaining notes are on the crystal's structure and ground state.", "Another structure of this formula, one from the Materials Project in space group P1 too but with its atoms arranged differently, lies 10 meV per atom below the crystal.", "The electrons with a U may settle in several states, and this is the lowest that a search found in this cell."]}, "run_times": {"this_property": ["r²SCAN+U+rVV10 single point with electric field gradients (62 atoms, 60 k-points, spin-polarised): 18 min on 16 vCPUs (AMD EPYC).", "r²SCAN+U+rVV10 single point (62 atoms, 60 k-points, spin-polarised): 17 min on 16 vCPUs (AMD EPYC).", "Together these used 9.4 vCPU-hours."]}}